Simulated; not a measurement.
{"formula": "CuCoO2", "space_group": "R-3m", "property": "magnetic ground state among collinear orders", "method": {"name": "r²SCAN+U (U = 2.3 eV on Co)", "program": "dft", "known_error": "On oxides and halides with a U in our tests, it told rightly whether a magnet has a net moment or is an antiferromagnet in 158 of 184, missed measured ordered moments by 0.3 μB on average, and gave an order to 10 of 11 that really have none. Its competing phases and elements may have used any of our builds. Put on one zero, their energies agreed within 0.13 meV per atom in nine of ten, but about one magnetic run in fifty ended in another state."}, "notes": ["r²SCAN+U puts Cu's and Ag's filled d levels too high, so such a compound's gap is typically 0.8 to 1.5 eV too narrow, and can close."], "caution": "Some of these results are doubtful; see the notes after them.", "values": {"magnetic_order": "none", "kind_of_order_is_decided_in_this_method": true, "net_moment_μB_per_formula_unit": 0.0}, "structure": {"cell": {"a": 2.837, "c": 16.887}, "sites": [["Cu", "3a", 0, 0, 0], ["Co", "3b", 0, 0, 0.5], ["O", "6c", 0, 0, 0.1088]], "relaxed_in": "r²SCAN+U (U = 2.3 eV on Co)", "starting_structure": "a guess, made by putting other elements into another crystal's structure, and relaxing or resizing it with learned potentials"}, "ground_state": {"method": "r²SCAN+U", "program": "dft", "energy_above_hull_meV_per_atom": 0}, "notes_on_the_results": {"notes": ["The crystal's relaxation began in space group C2/m with 4 atoms in the primitive cell, and ended within 0.03 Å of the higher symmetry of space group R-3m.", "One compound that might be among its lowest competing phases, Cu₅Co₁₉O₃₂ (structure by analogy, space group R3m, with 56 atoms in its primitive cell), went uncalculated, so the energy above the hull may be too low.", "This is the lowest state found from five collinear starts. With the two compared states relaxed and with the full k-points, this state lies 613 meV per Co below parallel spins.", "A run that starts from free atoms' orbitals, with high parallel spins, ends instead in another insulating state with moments of 3.0 μB. That lies 302 meV per atom above the lowest state that a search of the orbitals finds, with both on a starting guess that a learned potential had relaxed and DFT hadn't."]}}